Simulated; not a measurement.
{"formula": "UIrGe2", "space_group": "Immm", "property": "electric field gradients and quadrupole couplings", "method": {"name": "r²SCAN", "program": "dft", "known_error": "These runs use the DFT code's usual PAW data, as the ground state did."}, "notes": ["The gradients are for atoms at rest. Vzz is the tensor's principal value of largest size. A coupling is the size of eQVzz/h, for the isotope's tabulated quadrupole moment Q (Stone, IAEA, INDC(NDS)-0833, 2021). A site's number counts its element's sites in the structure's order.", "Spin–orbit coupling is left out, which can move the gradients at and beside U and Ir. In our tests it moved some heavy elements' by next to nothing, and Bi's in Bi₂Se₃ by over half.", "The remaining notes are on the crystal's structure and ground state.", "A partly filled 5f shell has several states in r²SCAN, and a calculation can end in one that is up to 0.1 eV per atom above the lowest, with another gap and another ranking of the magnetic orders. In our tests, r²SCAN's volumes for metals with moments on uranium ran from 4% too small to 7% too large.", "DFT can miss strong correlation in the 5f bands of uranium, so the real states at the Fermi level may be quite different.", "r²SCAN can give a metal moments that are too large, or that the real one lacks, and can choose the wrong order."], "caution": "Some of these results are doubtful; see the notes after them.", "structure": {"cell": {"a": 4.303, "b": 8.834, "c": 16.218}, "sites": [["U", "4g", 0, 0.2444, 0], ["U", "4i", 0, 0, 0.2067], ["Ir", "8l", 0, 0.2486, 0.3555], ["Ge", "4i", 0, 0, 0.4249], ["Ge", "4j", 0.5, 0, 0.0751], ["Ge", "8l", 0, 0.3436, 0.2003]], "relaxed_in": "r²SCAN", "starting_structure": "a calculated one from the Materials Project"}, "values": {"sites": {"U1": {"Vzz_1e21_V_per_m2": null}, "U2": {"Vzz_1e21_V_per_m2": null}, "Ir": {"Vzz_1e21_V_per_m2": -10.9, "asymmetry": 0.87, "isotope": "191Ir", "quadrupole_coupling_size_MHz": 216, "highest_NQR_line_MHz": 121}, "Ge1": {"Vzz_1e21_V_per_m2": -12.5, "asymmetry": 0.33, "isotope": "73Ge", "quadrupole_coupling_size_MHz": 59.0, "highest_NQR_line_MHz": 9.75}, "Ge2": {"Vzz_1e21_V_per_m2": -5.79, "asymmetry": 0.44, "isotope": "73Ge", "quadrupole_coupling_size_MHz": 27.4, "highest_NQR_line_MHz": 4.5}, "Ge3": {"Vzz_1e21_V_per_m2": 12.5, "asymmetry": 0.13, "isotope": "73Ge", "quadrupole_coupling_size_MHz": 59.3, "highest_NQR_line_MHz": 9.86}}}, "ground_state": {"method": "r²SCAN", "program": "dft", "energy_above_hull_meV_per_atom": 0, "magnetic_order": "antiferromagnetic"}, "notes_on_the_results": {"notes": ["In 10²¹ V/m², Vzz comes out as +23.2 (asymmetry 0.45) at U1 and −18.8 (asymmetry 0.22) at U2. That isn't given as a value, since the f shell may be partly filled, and this calculation can't be relied on for which of its orbitals are filled.", "By Löwdin's projections in the DFT code, Ir's d orbitals hold 7.99 electrons, and dxy + dx²−y² − (dxz + dyz)/2 − dz² is −0.06, with z along the axis of Vzz. These counts move charge from anions to cations, so they compare only between sites with like neighbours, and to about 0.03 electron. A positive imbalance makes Vzz more positive, but uneven p orbitals, which aren't counted, often outweigh it.", "The gradient at Ir is less sure than the known error says.", "At Ge1, Ge2 and Ge3, a coarser mesh of k-points may change the gradient by up to a quarter, or by 0.04 × 10²¹ V/m² where it is small.", "The gradients are those of the magnetic state, whose order, uneven filling of the orbitals or slight distortion can give a site a gradient or an asymmetry that the structure's symmetry forbids. Where it makes a site's atoms differ, the largest is given. Vzz runs from ±10.3 to 10.9 at Ir. An NQR line leaves out the hyperfine field of that order, which would split it.", "Where the asymmetry is near 1, Vzz's sign and axis say little.", "The remaining notes are on the crystal's structure and ground state.", "The ground state's moments on uranium are the spins alone, without the orbital moments that spin–orbit coupling brings. The real moments on uranium, and their order, may be quite different, and in many such metals they vanish.", "In its magnetic order, a distortion strains the crystal by up to 0.7% and shifts atoms by up to 0.05 Å, which is averaged out in the structure that is given."]}, "run_times": {"this_property": ["r²SCAN single point with electric field gradients (32 atoms, 180 k-points, spin-polarised): 16 min on 16 vCPUs (Intel Xeon).", "r²SCAN single point with electric field gradients on a coarser k-mesh as a check (32 atoms, 100 k-points, spin-polarised): 9.2 min on 16 vCPUs (Intel Xeon).", "r²SCAN single point (32 atoms, 180 k-points, spin-polarised): 24 min on 16 vCPUs (AMD EPYC).", "Together these used 13 vCPU-hours."]}}